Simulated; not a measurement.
{"formula": "Ba8Bi4H2O", "space_group": "I4/mmm", "property": "phonon spectrum", "method": {"name": "harmonic phonons by finite displacements in r²SCAN+rVV10", "program": "Our DFT code for the forces and phonopy 4.13 for the interpolation, with our own scripts for the force constants and sums", "known_error": "In our tests of r²SCAN, 11 of 136 crystals with a measured structure had an imaginary mode, and in 7 crystals whose lowest mode was at 20i to 73i cm⁻¹, VASP's lay within 9 cm⁻¹ of it."}, "notes": ["The force constants are from frozen waves at 4 distinct wavevectors, on a superlattice that is at least 10 Å across.", "The LO–TO splitting is from Born charges and ε∞ found by perturbation theory in our DFT code with r²SCAN.", "The optical frequencies at Γ are without the shift of the longitudinal modes.", "The zone's boundary is listed only where a wave doubles the cell.", "The dispersion's lines are in the reciprocal axes of the conventional cell, and run from Γ up to the wave that doubles the primitive cell. A point with * is interpolated, which is least sure for the lowest branches, and can make a real mode imaginary. At ζ = 0 the longitudinal modes have their shift for that direction. A mode with * that lies below the lowest calculated one may be the interpolation's own error.", "A negative frequency is an imaginary one.", "Wavevectors q are in the reciprocal axes of the conventional cell.", "The vibrations are calculated without spin–orbit coupling, which can shift them with such heavy atoms.", "The remaining notes are on the crystal's structure and ground state.", "The ground state's two gaps alone don't show whether spin–orbit coupling has inverted the bands.", "Without spin–orbit coupling, the gap in r²SCAN+rVV10 of a compound of Pb, Bi or Po can be far wider than the real one, as it is in PbTe and Bi₂Te₃.", "With spin–orbit coupling a gap in r²SCAN+rVV10 is usually too narrow, unless the bands are inverted, so it needn't be nearer the real one than the gap without."], "caution": "Some of these results are doubtful; see the notes after them.", "structure": {"cell": {"a": 5.225, "c": 38.235}, "sites": [["Ba", "4c", 0, 0.5, 0], ["Ba", "4d", 0, 0.5, 0.25], ["Ba", "4e", 0, 0, 0.084], ["Ba", "4e", 0, 0, 0.3403], ["Bi", "4e", 0, 0, 0.1795], ["Bi", "4e", 0, 0, 0.4328], ["O", "2a", 0, 0, 0], ["H", "4e", 0, 0, 0.271]], "relaxed_in": "r²SCAN+rVV10", "starting_structure": "a calculated one from the Materials Project"}, "values": {"has_imaginary_modes": true, "most_imaginary_frequency_cm-1": -87, "most_imaginary_at": "q = (1/2, 0, 1/2)", "highest_frequency_cm-1": 870, "optical_frequencies_at_gamma_cm-1": [-84, 22, 22, 33, 33, 46, 46, 52, 53, 54, 55, 56, 56, 62, 62, 63, 63, 67, 67, 71, 71, 74, 74, 78, 82, 84, 87, 99, 99, 105, 105, 112, 117, 147, 215, 215, 683, 683, 700, 700, 833, 851], "highest_longitudinal_frequency_at_gamma_cm-1": 870, "frequencies_at_zone_boundary_cm-1": {"q = (1/2, 0, 1/2)": [-87, 47, 48, 48, 49, 49, 50, 51, 51, 54, 54, 56, 60, 61, 61, 62, 66, 67, 69, 71, 72, 76, 79, 82, 82, 83, 83, 85, 93, 96, 97, 100, 100, 109, 109, 116, 135, 234, 363, 695, 695, 761, 761, 829, 829], "q = (0, 0, 1)": [-63, 13, 13, 14, 14, 27, 30, 35, 35, 44, 44, 53, 54, 58, 58, 59, 59, 65, 65, 66, 66, 70, 70, 72, 73, 75, 75, 80, 84, 99, 99, 105, 105, 105, 112, 118, 156, 215, 215, 683, 683, 700, 700, 833, 869], "q = (1/2, 1/2, 0)": [-54, 43, 45, 45, 46, 49, 52, 52, 52, 55, 55, 58, 58, 60, 60, 60, 60, 61, 61, 65, 65, 67, 69, 71, 74, 78, 80, 83, 90, 90, 94, 95, 119, 120, 121, 123, 165, 364, 364, 715, 715, 793, 793, 820, 820]}, "dispersion_cm-1": {"(ζ, 0, 0)": {"ζ = 0": [-84, 0, 0, 0, 22, 22, 33, 33, 46, 46, 52, 53, 54, 55, 56, 56, 62, 62, 63, 63, 67, 71, 71, 74, 74, 78, 82, 84, 85, 87, 99, 99, 105, 111, 111, 117, 147, 215, 234, 683, 700, 700, 717, 833, 851], "ζ = 1/4*": [-90, 28, 30, 36, 38, 40, 42, 46, 51, 52, 53, 54, 58, 59, 61, 63, 64, 65, 69, 69, 69, 71, 73, 73, 75, 75, 86, 89, 90, 95, 98, 102, 104, 107, 112, 122, 132, 224, 308, 687, 699, 727, 751, 832, 835], "ζ = 1/2*": [-87, 47, 48, 49, 49, 49, 50, 51, 51, 54, 54, 56, 60, 61, 61, 61, 67, 67, 69, 71, 72, 76, 79, 81, 83, 83, 83, 85, 93, 96, 97, 100, 100, 109, 109, 116, 135, 234, 363, 695, 695, 761, 761, 829, 829], "ζ = 1": [-63, 13, 13, 14, 14, 27, 30, 35, 35, 44, 44, 53, 54, 58, 58, 59, 59, 65, 65, 66, 66, 70, 70, 72, 73, 75, 75, 80, 84, 99, 99, 105, 105, 105, 112, 118, 156, 215, 215, 683, 683, 700, 700, 833, 869]}, "(ζ, ζ, 0)": {"ζ = 0": [-84, 0, 0, 0, 22, 22, 33, 33, 46, 46, 52, 53, 54, 55, 56, 56, 62, 62, 63, 63, 67, 71, 71, 74, 74, 78, 82, 84, 85, 87, 99, 99, 105, 111, 111, 117, 147, 215, 234, 683, 700, 700, 717, 833, 851], "ζ = 1/8*": [-89, 20, 20, 30, 35, 36, 36, 37, 48, 49, 50, 52, 56, 58, 59, 62, 62, 65, 65, 66, 69, 71, 72, 74, 75, 78, 84, 86, 87, 93, 96, 104, 104, 106, 114, 119, 138, 240, 265, 687, 702, 713, 738, 832, 840], "ζ = 1/4*": [-82, 35, 36, 42, 43, 44, 48, 50, 51, 54, 56, 57, 58, 59, 61, 62, 63, 66, 66, 67, 71, 71, 73, 79, 80, 84, 84, 86, 87, 91, 94, 105, 106, 107, 114, 125, 139, 295, 313, 698, 708, 745, 766, 828, 829], "ζ = 1/2": [-54, 43, 45, 45, 46, 49, 52, 52, 52, 55, 55, 58, 58, 60, 60, 60, 60, 61, 61, 65, 65, 67, 69, 71, 74, 78, 80, 83, 90, 90, 94, 95, 119, 120, 121, 123, 165, 364, 364, 715, 715, 793, 793, 820, 820]}, "(0, 0, ζ)": {"ζ = 0": [-63, 0, 0, 0, 22, 22, 33, 33, 46, 46, 53, 53, 54, 55, 56, 56, 62, 62, 63, 63, 67, 67, 71, 71, 74, 74, 78, 83, 84, 99, 99, 105, 105, 106, 111, 118, 156, 215, 215, 683, 683, 700, 700, 833, 870], "ζ = 1/2*": [-63, 7, 7, 15, 19, 19, 34, 34, 42, 45, 45, 53, 54, 56, 56, 61, 61, 64, 64, 65, 67, 67, 71, 71, 75, 75, 77, 81, 85, 99, 99, 105, 105, 106, 112, 118, 156, 215, 215, 683, 683, 700, 700, 833, 869], "ζ = 11/12*": [-63, 13, 13, 15, 15, 26, 32, 35, 35, 44, 44, 53, 54, 58, 58, 59, 59, 65, 65, 66, 66, 70, 70, 72, 74, 75, 75, 80, 85, 99, 99, 105, 105, 105, 112, 118, 156, 215, 215, 683, 683, 700, 700, 833, 869], "ζ = 1": [-63, 13, 13, 14, 14, 27, 30, 35, 35, 44, 44, 53, 54, 58, 58, 59, 59, 65, 65, 66, 66, 70, 70, 72, 73, 75, 75, 80, 84, 99, 99, 105, 105, 105, 112, 118, 156, 215, 215, 683, 683, 700, 700, 833, 869]}}, "density_of_states": {"bin_width_cm-1": 50, "percent_of_modes": [14, 53, 12, 1, 1, 1, 1, 1, 0, 0, 0, 0, 0, 2, 4, 3, 4, 0], "percent_imaginary": 2.2}, "mean_frequency_cm-1": null, "zero_point_energy_meV_per_atom": null, "vibrational_entropy_J_per_K_mol_atoms": null, "isochoric_heat_capacity_J_per_K_mol_atoms": null}, "ground_state": {"method": "r²SCAN+rVV10", "program": "our DFT code", "energy_above_hull_meV_per_atom": 6, "magnetic_order": "none"}, "notes_on_the_results": {"notes": ["There are imaginary modes at 4 of the 4 wavevectors that were calculated. The lowest calculated mode is 87i cm⁻¹ at q = (1/2, 0, 1/2). It has 60% of its kinetic energy on O and 34% on Ba, and moves the atoms mostly along c. O moves furthest. So the crystal would distort at 0 K, unless zero-point motion prevents it. Heat can make such a structure stable, which harmonic phonons can't show.", "The sums over the modes don't count as values, since they need every mode to be real. With every imaginary mode, which is 2.2% of all, taken as a real one of the same size, the sums over the zone give a mean frequency of 175 cm⁻¹, a zero-point energy of 32.5 meV per atom, and at 298 K an entropy of 44.6 and a heat capacity of 22.4 J/(K·mol of atoms). The lowest gap in the spectrum runs from 165 to 215 cm⁻¹."]}, "run_times": {"this_property": ["Our DFT code, r²SCAN+rVV10 single point, 48 runs: from 13 s (15 atoms, 200 k-points) to 3.0 min (30 atoms, 100 k-points) on 16 vCPUs (AMD EPYC), summing to 83 min.", "Our DFT code, r²SCAN DFPT permittivity and Born charges with their ground state (15 atoms, 49 k-points, 200-point k-mesh for the density and further k-points of its own for the field's response): 87 s on 16 vCPUs (AMD EPYC).", "phonopy, phonon spectrum and thermal properties from given force constants (15 atoms): 3 s on 4 vCPUs (AMD EPYC).", "phonopy, phonon density of states from given force constants (15 atoms): 2 s on 4 vCPUs (AMD EPYC).", "phonopy, phonon dispersion from given force constants (15 atoms): 2 s on 4 vCPUs (AMD EPYC).", "Together these used 22 vCPU-hours."]}}